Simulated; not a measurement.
{"formula": "NH4AlCl4", "space_group": "I4_1/a", "property": "band gap", "method": {"name": "HSE06, without phonons or spin–orbit coupling, but for the values that name the coupling", "program": "dft", "known_error": "In our tests on crystals of molecules or rare-gas atoms, HSE06's gap was 2 to 4.6 eV narrower than our G₀W₀'s and 3.8 narrower than one measured band gap, though 0.3 above one edge of absorption."}, "notes": ["HSE06's band edges were sought on its k-mesh, at points where the ground state's bands lie at or near their edges, and where its own levels pointed to a narrower gap. So a place that symmetry doesn't fix is usually taken from those bands, and is only rough.", "Coordinates of k are in the reciprocal axes of the conventional cell."], "values": {"band_gap_eV": 6.72, "gap_type": "indirect, but nearly direct", "valence_top_at": "near k = (0.13, 0.13, 0)", "conduction_bottom_at": "Γ", "least_direct_gap_eV": 6.73, "least_direct_gap_at": "Γ", "band_gap_with_spin_orbit_eV": 6.72}, "structure": {"origin_choice": 2, "cell": {"a": 6.709, "c": 15.291}, "sites": [["N", "4a", 0, 0.25, 0.125], ["H", "16f", 0.0248, 0.1282, 0.164], ["Al", "4b", 0, 0.25, 0.625], ["Cl", "16f", 0.1321, 0.4826, 0.7026]], "relaxed_in": "r²SCAN+rVV10", "starting_structure": "a calculated one, made by putting other elements into a structure from the Materials Project or the Crystallography Open Database and relaxing it with the learned potential PET-OMat"}, "ground_state": {"method": "r²SCAN+rVV10", "program": "dft", "energy_above_hull_meV_per_atom": 0, "band_gap_eV": 5.9, "magnetic_order": "none"}, "notes_on_the_results": {"notes": ["At their nearest, the two edges' k-points lie 0.17 Å⁻¹ apart.", "Spin–orbit coupling doesn't change the gap in r²SCAN on this structure, and so is taken not to change HSE06's."]}, "run_times": {"this_property": ["HSE06 single point with band energies (20 atoms, 16 k-points, bands at 3 k-points): 11 s on 16 vCPUs (Intel Xeon).", "r²SCAN single point, 2 runs (20 atoms): 10 s (32 k-points) and 18 s (128 k-points) on 4 vCPUs (Intel Xeon).", "r²SCAN single point with band energies (20 atoms, 32 k-points, bands at 35 k-points): 7 s on 16 vCPUs (Intel Xeon).", "r²SCAN single point with band energies (20 atoms, 32 k-points, bands at 13 k-points): 20 s on 4 vCPUs (Intel Xeon).", "r²SCAN+SOC single point with band energies (20 atoms, 32 k-points, with a search for the band edges over many further k-points): 15 s on 16 vCPUs (Intel Xeon).", "Together these used 12 vCPU-minutes.", "Of these, the runs added for a study of the band edges with spin–orbit coupling (methods run: r²SCAN, r²SCAN+SOC) used 9.1 vCPU-minutes.", "A calculation may also rest on runs that weren't added for it."]}}